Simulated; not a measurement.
{"formula": "Sr2Rh3Ga", "space_group": "R-3m", "property": "Bader charges", "method": {"name": "r²SCAN, with Bader's analysis of the density", "program": "our DFT code", "known_error": "In our tests on over 100 crystals, our DFT code's and VASP's mean charges of an element differed by 0.01 e in the median, and by about 0.3 e at most, in perchlorates, where our DFT code's match a calculation with all the electrons."}, "notes": ["A Bader charge is not an oxidation state: in a salt it's usually smaller, and in an alloy it also counts how the atoms share the space.", "Our own script averages the atoms' charges, and gives any maximum of the density on a bond between two like atoms of a non-metal or metalloid to those atoms.", "Electrons between the atoms, as in an electride, count as an atom's unless the density has a maximum there."], "values": {"mean_charges_e": {"Sr": 1.26, "Rh": -0.86, "Ga": 0.05}, "mean_basin_volumes_Å3": {"Sr": 16.8, "Rh": 21.6, "Ga": 16.2}}, "structure": {"cell": {"a": 5.669, "c": 12.367}, "sites": [["Sr", "6c", 0, 0, 0.373], ["Rh", "9d", 0.5, 0, 0.5], ["Ga", "3a", 0, 0, 0]], "relaxed_in": "r²SCAN", "starting_structure": "a calculated one from the Alexandria database"}, "ground_state": {"method": "r²SCAN", "program": "our DFT code", "energy_above_hull_meV_per_atom": 3, "magnetic_order": "none"}, "run_times": {"this_property": ["Our DFT code, r²SCAN single point with Bader charges (6 atoms, 784 k-points): 15 s on 4 vCPUs (AMD EPYC)."]}}